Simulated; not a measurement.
{"formula": "Ba3As2", "space_group": "P-3m1", "property": "refractive index and optical absorption", "method": {"name": "r²SCAN+rVV10 by independent particles, moved to HSE06's gap, without excitons, local fields, phonons or spin–orbit coupling", "program": "dft", "known_error": "In our tests on 54 crystals with direct gaps over 1.2 eV, it missed the refractive index measured below the gap by 3% on average, while Abbe numbers were about a quarter too high, and absorption near the edge was often only half the measured."}, "caution": "The crystal's structure or ground state is in some doubt; see the notes after the results.", "values": {"refractive_index_at_long_wavelengths": 2.89, "electronic_permittivity": 8.34, "refractive_index_at_589_nm": 3.18, "refractive_index_at_589_nm_by_polarisation": {"across c": 3.28, "along c": 2.98}, "birefringence_at_long_wavelengths": 0.126, "birefringence_at_589_nm": 0.294, "abbe_number": null, "onset_of_direct_absorption_at_1_per_μm_eV": 1.09, "onset_above_band_gap_eV": 0.34, "onset_of_direct_absorption_at_10_per_μm_eV": 1.78, "direct_absorption_at_589_nm_per_μm": 14, "efficiency_of_an_ideal_solar_cell_0.5_μm_thick_by_direct_absorption_percent": 18.5}, "structure": {"cell": {"a": 5.563, "c": 6.985}, "sites": [["Ba", "1a", 0, 0, 0], ["Ba", "2d", "1/3", "2/3", 0.3026], ["As", "2d", "1/3", "2/3", 0.7849]], "relaxed_in": "r²SCAN+rVV10", "starting_structure": "a calculated one from the Alexandria database"}, "ground_state": {"method": "r²SCAN+rVV10", "program": "dft", "energy_above_hull_meV_per_atom": 25, "magnetic_order": "none"}, "notes_on_the_results": {"notes": ["Every transition is moved up by 0.34 eV, which makes the least direct gap 0.99 eV, as in HSE06. The band gap in HSE06 is 0.75 eV, and without phonons nothing is absorbed between the two.", "The transition across r²SCAN+rVV10's least direct gap, at K, is weak: its Kane energy 2|p|²/m is 0.30 eV, as a mean over polarisations (0.00 across c and 0.89 along c). The first transition at that point whose mean Kane energy is 1 eV or more lies 1.12 eV higher.", "Some polarisation reaches 1 per μm at 1.00 eV, and at 1.42 eV all of them do, a spread of 0.41 eV. By axis, it is first reached at 1.42 eV across c and 1.00 eV along c.", "Up to 8 eV, the mean ε₂, smoothed by 0.1 eV, has peaks of 9.8 at 3.2 eV and 10 at 5.0 eV.", "Light of 589 nm lies above the direct gap, so the index there is the real part of a complex one, which we haven't tested and which can change fast with the wavelength. The mean index doesn't rise from 656 nm to 486, where it is 3.21 and 3.19, so it has no Abbe number.", "Sunlight (AM1.5G) offers 57.5 mA/cm² above the band gap of 0.75 eV, of which a film 500 nm thick on a mirror, with no reflection at its front, absorbs 43.1 by direct transitions. With only the radiative loss of a perfect absorber with that gap, a film's efficiency would be 18.5%.", "The onsets share the error of HSE06's gap. In our tests on 27 semiconductors to which it gave under 1 eV, HSE06 missed the measured gap by 0.2 eV on average.", "The remaining notes are on the crystal's structure and ground state.", "The crystal lies 25 meV per atom above another structure of this formula, one built by analogy with a form of Ba₃P₂, in space group I-42d.", "In r²SCAN+rVV10, a gap as narrow as this crystal's is often half the real one, or less."]}, "run_times": {"this_property": ["HSE06 single point with band energies (5 atoms, 100 k-points, bands at 2 k-points): 13 s on 16 vCPUs (AMD EPYC).", "r²SCAN+rVV10 single point with independent-particle optics (5 atoms, 240 k-points, 78 bands, k·p interpolation between the k-points): 33 s on 4 vCPUs (AMD EPYC).", "r²SCAN+rVV10 single point with independent-particle optics (5 atoms, 240 k-points, 1 k-point for the optics, 25 empty bands): 17 s on 4 vCPUs (AMD EPYC).", "Together these used 6.8 vCPU-minutes."]}}